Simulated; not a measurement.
{"step": "Si–Si + a free H atom → Si• + H–Si, or a bridge of H", "site": "a vacancy of O", "place": "5.7 Å into the amorphous SiO₂ from interface 1, Si(001) under SiO₂", "stack": "SiO₂ on Si(001) (model 3)", "series": ["the reactions of one O vacancy (at O153, a vacancy of O) in a stack of SiO₂ on Si(001) (model 3), by the reagent", "Si–Si + a free H atom → Si• + H–Si, or a bridge of H, at the vacancy that O153 leaves in a stack of SiO₂ on Si(001) (model 3), and in stacks of the same bonding, by the channel's share of Ge"], "model": "The clean cell has 208 atoms and is 10.9 × 10.9 Å in the plane. It repeats 18 Å of Si and 12 Å of amorphous SiO₂, with no vacuum. In the plane the Si has r²SCAN's lattice constant (a = 5.444 Å). The film is one small, fully bonded network of about 2.2 g/cm³, which stands in for the glass. The channel's atoms with one, two and three bonds to O number 2, 5 and 2 at interface 1, and 2, 5 and 0 at interface 2. The cell is one of 48 networks that were annealed by switching bonds under a model of springs, with six H atoms on chosen sorts of site. The learned potential PET-MAD relaxed the lowest, and r²SCAN chose among eight for a low energy, a clean gap, a small field in the channel and a usual density. The cell was aged until 47 anneals and pushes with PET-MAD proposed nothing that r²SCAN put 0.01 eV lower. r²SCAN then relaxed its atoms and its period. A real interface has many local structures, and this is only one. The disorder of so small a cell leaves a built-in field of about 0.5 V/nm in the film, in HSE06, which shifts its levels with depth.", "method": "Plane-wave PAW DFT in our DFT code, with waves that fade out about a cutoff of 510 eV and end at 561, the one k-point (¼, ¼, ¼) and 0.01 eV of Gaussian smearing. A model of springs sketched routes for this step, with its possible partners and the sides from which they meet. A learned potential followed those, and proposed 2 routes. The meta-GGA r²SCAN took a single point at each one's top, and relaxed the ends of each, with all atoms free in a fixed lattice. It ran a climbing-image nudged elastic band of five inner images on 1 of them. The screened hybrid HSE06 then relaxed that route's ends and band again. The values in the double range-separated hybrid HISS and the long-range corrected hybrid LC-ωPBE are single points on HSE06's structures. The values in r²SCAN+rVV10 and the GGA RPBE are single points on r²SCAN's structures. The periodic images of each stage's fitted dipole are removed by this study's own model of layered dielectrics. Every functional's start, top and end were solved with a search for lower electronic states. This is one step at one site of one model, and another mechanism can be lower. The energies have no vibrations, tunnelling or temperature.", "known_errors": "Against 10 measured activation energies of H₂'s reaction with dangling bonds and of the H's loss, with zero-point terms, HSE06 was 0.35 eV off on average (16% of their size). That missed our marks, but beat predicting no change between like cases. The others' mean misses were: HISS 0.36 eV (17%), r²SCAN 0.39 eV (18%). At the Si and Ge of a channel, its barriers counted from H₂ in the gas were on average 0.33 eV too low (21%), and its energies to free an H atom 0.48 eV too high (18%). Some of the measured barriers count from H₂ dissolved in the oxide, which could move that first error by 0.1 eV (6%) either way. Those are all in Si, SiGe, SiC or SiO₂, and no other material's, passivant's or step's energy was checked. In 162 cases drawn at random, a wider search from another seed found a top over 0.1 eV lower in r²SCAN for 11, by up to 1.05 eV (65% of its barrier). In 124 cases, VASP's r²SCAN barrier on the same structures differed by 0.01 eV on average (0.9%). A site alone was relaxed once from the clean stack's structure, with no search for lower forms. ", "notes": ["In r²SCAN the start lies under 0.03 eV below the top, and so is hardly a minimum."], "conventions": "The reaction energy is the end's less the start's. Each is this route's own local minimum, with the reactants or the products side by side, and their lowest form can lie well under it. Atoms keep their numbers in the clean stack, but for added ones and the site's own H, which follow those, and z runs across the layers. Each near atom is given in one periodic image, so a bond may cross the cell's edge. An IAO charge is an atom's charge in our DFT code's intrinsic atomic orbitals.", "bonds_in_HSE06": {"broken": ["Si118–Si137"], "formed": ["Si137–H209"]}, "barrier_eV": {"HSE06": 0.04, "HISS": 0.05, "LC-ωPBE": 0.05, "r²SCAN": 0.0, "r²SCAN+rVV10": 0.01, "RPBE": 0.03}, "reverse_barrier_eV": {"HSE06": 1.86, "HISS": 2.14, "LC-ωPBE": 2.25, "r²SCAN": 1.76, "r²SCAN+rVV10": 1.7, "RPBE": 1.26}, "reaction_energy_eV": {"HSE06": -1.82, "HISS": -2.09, "LC-ωPBE": -2.2, "r²SCAN": -1.76, "r²SCAN+rVV10": -1.69, "RPBE": -1.23}, "eV over the neutral site alone and a free H atom": {"start": {"HSE06": 0.03, "HISS": 0.02, "LC-ωPBE": 0.03, "r²SCAN": -0.09, "r²SCAN+rVV10": -0.16, "RPBE": 0.12}, "top": {"HSE06": 0.06, "HISS": 0.07, "LC-ωPBE": 0.08, "r²SCAN": -0.09, "r²SCAN+rVV10": -0.16, "RPBE": 0.14}, "end": {"HSE06": -1.8, "HISS": -2.07, "LC-ωPBE": -2.17, "r²SCAN": -1.85, "r²SCAN+rVV10": -1.85, "RPBE": -1.12}}, "agreement_of_the_functionals": {"spread_of_the_barrier": "0.05 eV, where HSE06's barrier is 0.04 eV", "all_give_the_reaction_energy_one_sign": true}, "paths": {"HSE06": {"distance_along_it_angstrom": [0.0, 1.02, 1.75, 2.53, 3.3, 4.31, 4.85], "uncorrected_energy_eV": [0.0, 0.04, -0.4, -1.11, -1.57, -1.8, -1.82], "lengths_angstrom": {"Si118–Si137": [2.53, 2.54, 2.7, 3.13, 3.42, 3.66, 3.74], "Si137–H209": [3.16, 2.31, 1.63, 1.48, 1.47, 1.47, 1.47]}}, "r²SCAN": {"distance_along_it_angstrom": [0.0, 0.39, 1.23, 2.06, 2.73, 3.57, 4.38], "uncorrected_energy_eV": [0.0, 0.0, -0.3, -1.03, -1.45, -1.7, -1.76], "lengths_angstrom": {"Si118–Si137": [2.52, 2.52, 2.62, 3.06, 3.33, 3.56, 3.69], "Si137–H209": [2.9, 2.55, 1.73, 1.49, 1.47, 1.47, 1.47]}}}, "hydrogen's_vibrations_in_r²SCAN": {"moving_atoms_with_all_others_held": ["H209"], "harmonic_modes_per_cm": {"start": [118, 177, 259], "top": ["174i", 225, 340], "end": [754, 843, 2239]}, "zero_point_energy_to_add_eV": {"barrier": {"H": 0.001, "D": 0.0}, "reverse_barrier": {"H": -0.203, "D": -0.143}, "reaction_energy": {"H": 0.203, "D": 0.144}}}, "rates": {"about": "Estimates as (kT/h) exp(−barrier/kT), with any zero-point term above, and with no entropy or tunnelling. They are for atoms that already lie as at that end, so the supply of a reactant isn't in them. A barrier under 0.15 eV has none, nor has a path with no top between its ends, or an end that is held or that lies over a dip. The isotope ratio is from the harmonic partition functions of the modes above. An error of 0.1 eV is a factor of 18 at 125 °C, and of 6 at 400 °C.", "reverse at 125 °C": {"log10_per_second": {"HSE06": -8.1, "HISS": -11.6, "LC-ωPBE": -13.0, "r²SCAN": -6.8, "r²SCAN+rVV10": -6.0, "RPBE": -0.5}, "spread_in_decades": 12.5, "rate_over_that_with_D_for_every_moving_H": 4.3}, "reverse at 400 °C": {"log10_per_second": {"HSE06": 0.7, "HISS": -1.4, "LC-ωPBE": -2.2, "r²SCAN": 1.5, "r²SCAN+rVV10": 1.9, "RPBE": 5.2}, "spread_in_decades": 7.4, "rate_over_that_with_D_for_every_moving_H": 2.3}}, "electrons_in_HSE06": {"gap of Si, eV": 1.13, "start": {"iao_charges": {"H209": 0.01, "Si118": 1.4, "Si137": 1.39}, "hirshfeld_spins": {"H209": 0.85}, "localised orbitals over the valence edge of Si": [{"eV": -3.02, "spin": "up", "filling": 1.0, "largest_shares": {"H209": 0.27, "Si118": 0.14, "Si137": 0.14, "O193": 0.06}}]}, "top": {"iao_charges": {"H209": 0.04, "Si118": 1.39, "Si137": 1.36}, "hirshfeld_spins": {"H209": 0.69}, "localised orbitals over the valence edge of Si": [{"eV": -2.56, "spin": "up", "filling": 1.0, "largest_shares": {"H209": 0.14, "Si118": 0.08, "Si137": 0.07, "O198": 0.03}}, {"eV": -2.55, "spin": "up", "filling": 1.0, "largest_shares": {"H209": 0.12, "Si118": 0.07, "Si137": 0.06, "O198": 0.02}}, {"eV": 1.79, "spin": "down", "filling": 0.0, "largest_shares": {"H209": 0.38, "Si118": 0.07}}]}, "end": {"iao_charges": {"H209": -0.19, "Si118": 1.39, "Si137": 1.59}, "hirshfeld_spins": {"Si118": 0.61}, "localised orbitals over the valence edge of Si": [{"eV": -0.63, "spin": "up", "filling": 1.0, "largest_shares": {"Si118": 0.5, "H209": 0.13, "O159": 0.11}}]}}, "ends_in_HSE06": {"start": [{"atom": "H209", "bonds_angstrom": {}}, {"atom": "Si118", "bonds_angstrom": {"O176": 1.613, "O194": 1.646, "O159": 1.653, "Si137": 2.531}, "bond_angles_degrees": [105.7, 106.3, 107.0, 107.8, 108.0, 121.5]}, {"atom": "Si137", "bonds_angstrom": {"O198": 1.631, "O193": 1.637, "O201": 1.649, "Si118": 2.531}, "bond_angles_degrees": [102.0, 102.1, 109.4, 109.8, 112.3, 121.1]}], "end": [{"atom": "H209", "bonds_angstrom": {"Si137": 1.466}}, {"atom": "Si118", "bonds_angstrom": {"O176": 1.609, "O194": 1.636, "O159": 1.644}, "bond_angles_degrees": [107.7, 107.8, 114.1]}, {"atom": "Si137", "bonds_angstrom": {"H209": 1.466, "O201": 1.611, "O198": 1.618, "O193": 1.626}, "bond_angles_degrees": [104.3, 107.2, 107.3, 110.6, 110.9, 116.4]}]}, "near_atoms_in_HSE06_angstrom": {"start": {"H209": [0.5, -0.87, 0.07], "Si137": [-2.2, 0.74, -0.24], "O193": [-2.38, -0.84, 0.13], "O201": [-1.58, 0.9, -1.76], "Si118": [-0.95, 1.61, 1.78], "O176": [0.49, 2.14, 1.29], "O194": [-0.7, 0.32, 2.77], "O147": [2.87, 1.26, 0.76], "O166": [3.18, -0.41, -1.29], "Si121": [2.04, 2.54, 1.26], "Si125": [-1.35, 0.62, -3.36], "Si132": [-3.17, -1.95, 1.01], "O114": [3.0, -2.54, 0.39], "O198": [-3.68, 1.43, -0.4], "Si124": [3.33, -2.03, -1.1], "O177": [2.23, -2.77, -2.02], "H115": [3.44, -2.15, 1.15], "O159": [-1.57, 2.82, 2.73], "Si116": [-0.44, -0.26, 4.26], "O179": [-0.01, 4.31, -1.05], "O180": [-4.08, -1.15, 2.08], "O188": [-3.49, -2.3, -2.23], "O146": [0.8, 0.55, 4.95], "Si117": [-4.66, 2.28, -1.36], "O186": [-1.8, -0.03, 5.1], "O200": [-4.42, 2.07, -2.96], "Si140": [-2.55, 4.04, 3.2], "O143": [-4.03, 3.37, 3.11], "O163": [-2.23, 5.33, 2.24]}, "top, those over 0.1 Å from the start": {"H209": [0.0, 0.0, 0.0]}, "end, those over 0.1 Å from the start": {"H209": [-1.36, 1.36, 0.03], "Si137": [-2.35, 0.59, -0.73], "O193": [-2.41, -0.9, -0.06], "O201": [-1.92, 0.66, -2.28], "Si118": [-0.73, 1.91, 2.38], "O176": [0.66, 2.31, 1.69], "O194": [-0.54, 0.44, 3.07], "O166": [3.14, -0.54, -1.17], "Si121": [2.19, 2.61, 1.31], "Si125": [-1.43, 0.45, -3.8], "Si132": [-3.15, -1.98, 0.9], "O114": [3.22, -2.7, 0.46], "O198": [-3.8, 1.29, -0.68], "Si124": [3.37, -2.15, -1.05], "O177": [2.23, -2.93, -1.88], "H115": [3.62, -2.23, 1.2], "O159": [-1.14, 3.1, 3.44], "Si116": [-0.37, -0.26, 4.52], "O179": [-0.05, 4.2, -1.05], "O180": [-4.01, -1.17, 2.0], "O188": [-3.48, -2.31, -2.35], "O146": [0.79, 0.58, 5.29], "Si117": [-4.81, 2.22, -1.53], "O186": [-1.77, -0.13, 5.3], "O200": [-4.63, 2.07, -3.14], "Si140": [-2.36, 4.17, 3.45], "O143": [-3.72, 3.34, 3.14], "O163": [-2.1, 5.37, 2.39]}}, "run_times": ["r²SCAN relaxation in our DFT code (208 atoms): 37 s on 16 vCPUs (AMD EPYC).", "r²SCAN single point with a search for lower states in our DFT code, 5 runs (207 to 208 atoms): 67 to 312 s each on 16 vCPUs (AMD EPYC, Intel Xeon, Intel Xeon 6975P-C).", "sketches of the reaction's routes from a model of springs: 5 s on 2 vCPUs (Intel Xeon).", "searches for saddles and their ends with a learned potential, and not DFT (208 atoms): 27 s on one shared H100.", "r²SCAN single point in our DFT code, 2 runs (208 atoms): 49 to 69 s each on 16 vCPUs (AMD EPYC).", "r²SCAN relaxation of a reaction's end in our DFT code, 5 runs (207 to 208 atoms): 69 to 245 s each on 16 vCPUs (AMD EPYC, AMD EPYC 9755, Intel Xeon).", "r²SCAN elastic band in our DFT code (208 atoms): 1,978 s on 16 vCPUs (Intel Xeon 6975P-C).", "HSE06 relaxation in our DFT code (208 atoms): 17 s on one H200.", "HSE06 single point with a search for lower states in our DFT code (208 atoms): 27 s on one H200.", "HSE06 relaxation of a reaction's end in our DFT code, 3 runs (207 to 208 atoms): 261 to 971 s each on 16 vCPUs (AMD EPYC 9755, Intel Xeon).", "HSE06 elastic band in our DFT code (208 atoms): 3,542 s on 32 vCPUs (AMD EPYC).", "HSE06 single point with a search for lower states in our DFT code, 4 runs (207 to 208 atoms): 764 to 2,159 s each on 16 vCPUs (AMD EPYC, Intel Xeon).", "HISS single point with a search for lower states in our DFT code, 4 runs (207 to 208 atoms): 687 to 1,023 s each on 16 vCPUs (AMD EPYC, Intel Xeon).", "HISS single point with a search for lower states in our DFT code (208 atoms): 50 s on one H200.", "RPBE single point with a search for lower states in our DFT code, 5 runs (207 to 208 atoms): 53 to 245 s each on 16 vCPUs (AMD EPYC, AMD EPYC 9755, Intel Xeon).", "r²SCAN+rVV10 single point with a search for lower states in our DFT code, 5 runs (207 to 208 atoms): 80 to 651 s each on 16 vCPUs (AMD EPYC, Intel Xeon, Intel Xeon 6975P-C).", "LC-ωPBE single point with a search for lower states in our DFT code, 4 runs (207 to 208 atoms): 1,793 to 3,569 s each on 16 vCPUs (AMD EPYC, Intel Xeon).", "LC-ωPBE single point with a search for lower states in our DFT code (208 atoms): 59 s on one H200.", "r²SCAN displacements of hydrogen in our DFT code, 3 runs (208 atoms): 310 to 758 s each on 16 vCPUs (Intel Xeon, Intel Xeon 6975P-C)."]}